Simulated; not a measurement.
{"reaction": "ZnCl(acac) → ZnCl + acac", "what": "Loss of acac from (acetylacetonato)chlorozinc as a radical, in the gas", "ligands": {"acac": "acetylacetonato"}, "about": "Each species is calculated as one uncharged molecule in vacuum, in its lowest form found, whatever its form in a real solid, liquid or vapour. Molecules are chosen to fill series, and some have never been made.", "series": ["Loss of X from ZnClX as a radical, in the gas", "Loss of acac from Zn(acac)Z as a radical, in the gas"], "method": {"program": "The DFT code, in Gaussian basis sets, with all electrons and scalar relativity (X2C).", "structures": "Shapes, conformers and spins were searched with the learned potential OrbMol-v2. The lowest few of each spin were then relaxed in PBE0-D3(BJ), which also gave the harmonic vibrations. That used x2c-TZVPPall on C and H, and the energies' basis on other atoms.", "energies": "Single points on those structures, each with a search for lower electronic states, in x2c-TZVPPall (quadruple zeta from K on) with added diffuse functions, and with no counterpoise correction. Open shells are unrestricted, and so is a singlet where that lowers it. Each species has the spin that is lowest in ωB97M-V, which is the main method. ωB97M(2) is a double hybrid.", "CCSD(T)": "On restricted Hartree–Fock orbitals, in x2c-TZVPPall, plus MP2's change on going to x2c-QZVPPall with added diffuse functions. Hf to Hg instead have cc-pwCVTZ-PP and cc-pwCVQZ-PP, with core potentials. The valence is correlated, with any shells just under it, and the rest is frozen. It isn't extrapolated to a complete basis.", "thermal_terms": "An ideal gas at 1 bar, of rigid rotors with PBE0-D3(BJ)'s unscaled harmonic vibrations. The entropy of modes under about 100 cm⁻¹ is damped by Grimme's formula. Only one conformer counts, so entropies and free energies of floppy molecules are rough. All the methods share these terms, and the spin–orbit shift.", "charges_and_bond_orders": "Intrinsic charges and spin populations come from the DFT code's own form of intrinsic atomic orbitals, and bond orders are Wiberg–Mayer indices in similar orbitals.", "spin_orbit_coupling": "Only degenerate radicals' first-order lowering is counted, from their PBE0 orbitals, or for a free atom from the DFT code's built-in PBE atom."}, "check_against_measurements": "This reaction counts as unchecked, as the check had too few cases like it. On 36 measured main-group bond enthalpies (nearly all to H, halogens or alkyls, and none of them to Ga or In), ωB97M-V is off by a mean of 10 kJ/mol (3.1%), and passes the marks that were set beforehand.", "check_of_the_search": "Of 139 random reactions that were searched again, with 2.5 times the effort and other random starts, 0 of 263 species and 2 of 32 saddles came out over 4 kJ/mol lower. The largest fall in a barrier was 41 kJ/mol (13%). The reaction enthalpies moved by a mean of 0.1 kJ/mol (0.04%). That leaves out 1 whose repeat hadn't ended.", "products_less_reactants": {"enthalpy_at_298_K_kJ_per_mol": {"ωB97M-V": 401.9, "PBE0-D3(BJ)": 391.9, "r²SCAN-D4": 395.6, "ωB97M(2)": 410.0, "CCSD(T)": 420.8}, "agreement": "The 5 values agree on its sign. They span 29 kJ/mol, or 7% of ωB97M-V's.", "its_parts_kJ_per_mol": {"ωB97M-V electronic energy": 411.6, "spin–orbit shift": 0.0, "PBE0-D3(BJ) zero-point energy": -11.8, "heating to 298 K": 2.2}, "PBE0-D3(BJ)_entropy_at_298_K_J_per_mol_K": 188, "ωB97M-V_Gibbs_energy_at_1_bar_kJ_per_mol": {"298 K": 346, "500 K": 306, "700 K": 267}, "D3(BJ)_dispersion's_part_of_PBE0's_value_kJ_per_mol": 8.4}, "the_broken_bond_in_PBE0-D3(BJ)": {"ligand": "acac", "binds": "by 2 of its 2 possible donor atoms", "distances_Å": {"Zn–O": [1.911, 1.911]}, "sum_of_those_bonds'_orders": 0.45, "ligand's_intrinsic_charge_e": -0.74, "ligand's_Bader_charge_e": -0.65, "electronic_energy_to_part_the_unrelaxed_fragments_kJ_per_mol": 463, "their_relaxation_afterwards_kJ_per_mol": {"the rest": -1, "the ligand": -61}}, "ceilings_on_the_rate": {"method": "A rough ceiling, as no path was searched: the equilibrium constant, times the rate at which the two products would rejoin if every collision of hard spheres 5 Å across did so, and at most kT/h. A barrier to rejoining, a change of spin or the need to line up makes the real rate lower, perhaps by powers of ten. It's the forward rate alone, in the high-pressure limit, so a small molecule at a reactor's pressure can be far slower, and a surface far faster. The rates aren't checked against measurements, and an error of 10 kJ/mol changes one 8-fold at 300 °C. The methods share their entropies, whose error can be tenfold too, and isn't in the spread.", "200 °C": {"log10_of_the_rate_per_s": {"ωB97M-V": -24.7, "PBE0-D3(BJ)": -23.6, "r²SCAN-D4": -24.0, "ωB97M(2)": -25.6, "CCSD(T)": -26.8}, "spread_across_methods_in_powers_of_ten": 3.2, "in_ωB97M-V": {"set_by": "the products' parting", "ΔH_kJ_per_mol": 401, "log10_of_the_prefactor_of_exp(−ΔH/RT)_per_s": 19.6}}, "300 °C": {"log10_of_the_rate_per_s": {"ωB97M-V": -16.9, "PBE0-D3(BJ)": -16.0, "r²SCAN-D4": -16.4, "ωB97M(2)": -17.7, "CCSD(T)": -18.7}, "spread_across_methods_in_powers_of_ten": 2.6, "in_ωB97M-V": {"set_by": "the products' parting", "ΔH_kJ_per_mol": 401, "log10_of_the_prefactor_of_exp(−ΔH/RT)_per_s": 19.6}}, "400 °C": {"log10_of_the_rate_per_s": {"ωB97M-V": -11.5, "PBE0-D3(BJ)": -10.7, "r²SCAN-D4": -11.0, "ωB97M(2)": -12.1, "CCSD(T)": -13.0}, "spread_across_methods_in_powers_of_ten": 2.2, "in_ωB97M-V": {"set_by": "the products' parting", "ΔH_kJ_per_mol": 400, "log10_of_the_prefactor_of_exp(−ΔH/RT)_per_s": 19.5}}}, "species": [{"species": "ZnCl(acac)", "name": "(acetylacetonato)chlorozinc", "formula": "C5H7ClO2Zn", "spin": "singlet", "starts_relaxed": {"by the learned potential": 24, "by DFT, until clearly higher": 1}, "in_PBE0-D3(BJ)": {"bonds_to_the_centre": [{"ligand": "Cl", "count": 1, "distances_Å": {"Zn–Cl": 2.101}, "bond_order": 0.48, "relaxed_force_constant_N_per_m": 237, "ligand's_intrinsic_charge_e": -0.71}, {"ligand": "acac", "count": 1, "binds": "by 2 of its 2 possible donor atoms", "distances_Å": {"Zn–O": [1.911, 1.911]}, "sum_of_those_bonds'_orders": 0.45, "ligand's_intrinsic_charge_e": -0.74}], "angles_degrees": {"Cl–Zn–O": [131, 132], "O–Zn–O": [97]}, "centre's_charge_e": {"intrinsic": 1.45, "Bader": 1.26}, "dipole_moment_D": 6.05, "highest_filled_level_eV": -7.41, "orbital_gap_eV": 5.54, "zero_point_energy_kJ_per_mol": 299.7, "entropy_at_298_K_J_per_mol_K": 429, "strongest_harmonic_infrared_bands_[cm⁻¹,km/mol]": [[1439, 287], [1474, 77], [1494, 87], [1580, 513], [1645, 555]], "atoms_Å": "Zn 0.000 0.000 0.000; Cl -1.523 -0.639 1.299; C 3.915 -0.783 -1.218; C 2.573 -0.129 -1.134; O 1.771 -0.655 -0.298; C 2.295 0.974 -1.945; C 1.091 1.684 -1.975; C 0.947 2.848 -2.903; O 0.066 1.431 -1.265; H 4.568 -0.305 -1.945; H 3.783 -1.834 -1.480; H 4.385 -0.758 -0.232; H 3.079 1.308 -2.608; H 0.707 3.739 -2.320; H 0.102 2.668 -3.570; H 1.844 3.028 -3.491"}}, {"species": "ZnCl", "name": "zinc monochloride", "formula": "ClZn", "spin": "doublet", "⟨S²⟩_in_ωB97M-V": 0.753, "starts_relaxed": {"by the learned potential": 8, "by DFT, until clearly higher": 1}, "in_PBE0-D3(BJ)": {"bonds_to_the_centre": [{"ligand": "Cl", "count": 1, "distances_Å": {"Zn–Cl": 2.141}, "bond_order": 0.5, "relaxed_force_constant_N_per_m": 191, "ligand's_intrinsic_charge_e": -0.76}], "centre's_charge_e": {"intrinsic": 0.76, "Bader": 0.58}, "centre's_intrinsic_spin_population": 0.76, "dipole_moment_D": 2.68, "highest_filled_level_eV": -6.67, "orbital_gap_eV": 3.07, "zero_point_energy_kJ_per_mol": 2.2, "entropy_at_298_K_J_per_mol_K": 244, "strongest_harmonic_infrared_bands_[cm⁻¹,km/mol]": [[376, 42]], "atoms_Å": "Zn 0.000 0.000 0.000; Cl 0.016 0.738 2.009"}}, {"species": "acac", "name": "the neutral radical of the acetylacetonato ligand", "formula": "C5H7O2", "smiles": "CC(=O)C=C(C)[O]", "spin": "doublet", "⟨S²⟩_in_ωB97M-V": 0.77}], "run_times": ["search over shapes, conformers and spins, with the learned potential OrbMol-v2, 3 runs (2 to 16 atoms): 15 to 74 s each on 4 vCPUs (AMD EPYC).", "PBE0-D3(BJ) relaxations and vibrations, in the DFT code (16 atoms): 190 s on 8 vCPUs (AMD EPYC).", "single points in four functionals, with PBE0's charges and bond orders, in the DFT code (16 atoms): 165 s on 8 vCPUs (AMD EPYC).", "PBE0-D3(BJ) relaxations and vibrations, in the DFT code, 2 runs (2 to 14 atoms): 14 to 62 s each on 4 vCPUs (AMD EPYC).", "single points in four functionals, with PBE0's charges and bond orders, in the DFT code, 2 runs (2 to 14 atoms): 10 to 60 s each on 4 vCPUs (AMD EPYC).", "CCSD(T) in a triple-zeta basis, and MP2 in a quadruple-zeta one, in the DFT code, 2 runs (14 to 16 atoms): 330 to 560 s each on 16 vCPUs (AMD EPYC).", "CCSD(T) in a triple-zeta basis, and MP2 in a quadruple-zeta one, in the DFT code (2 atoms): 9 s on 4 vCPUs (AMD EPYC).", "PBE0-D3(BJ) single points of the two unrelaxed fragments, in the DFT code (14 atoms): 16 s on 4 vCPUs (AMD EPYC)."]}